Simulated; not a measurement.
{"formula": "C15H16AgN3O3S", "space_group": "P-1", "property": "orbital make-up of the electronic states", "method": {"name": "r²SCAN+rVV10, with Löwdin's projections of the states", "program": "our DFT code", "known_error": "In our tests on 61 crystals, our DFT code and VASP agreed within 0.05 eV on a centre and 1 point on a share nine times in ten, but another choice of orbitals often changes a share by 10 to 60% of itself, and typically moves a centre by 0.1 eV, or by 0.3 for an early metal's d and 0.7 for a metal's p."}, "notes": ["Our DFT code projects the states on free atoms' orbitals, made orthogonal by Löwdin's method, and our own script averages over energy, so counts and shares are approximate.", "A shell's centre is the mean energy of the middle 80% of its filled states, over all its element's atoms, and its marks are the means around their 10% and 90% points. Its count includes its share of the bonds, so a formally empty shell has one too.", "Energies are from the valence-band top, and states are counted down to −12 eV. A shell may have gaps between its marks, so its centre is a mean and needn't be a level. Weight in a distant band can pull a mark far out, and the centre too.", "The shares of the highest filled and the lowest empty state are means over any states that are degenerate with them. Those within 0.3 eV can differ, since a flatter band nearby can outweigh that state.", "The rest of the states lies in shells that aren't named, such as most elements' outer s, or in no orbital, as between the atoms. Most metals' empty p shells aren't projected on, so their neighbours' counts and shares take in part of that weight.", "The remaining notes are on the crystal's structure and ground state.", "r²SCAN+rVV10 puts Cu's and Ag's filled d levels too high, so such a compound's gap is typically 0.6 to 1.1 eV too narrow, and can close."], "caution": "Some of these results are doubtful; see the notes after them.", "values": {"filled_shells": {"Ag 4d": {"electrons_per_atom": 9.9, "centre_eV": -2.51, "lower_mark_eV": -3.9, "upper_mark_eV": -1.0}, "C 2p": {"electrons_per_atom": 2.7, "centre_eV": -5.47, "lower_mark_eV": -9.3, "upper_mark_eV": -1.8}, "O 2p": {"electrons_per_atom": 4.7, "centre_eV": -3.71, "lower_mark_eV": -7.5, "upper_mark_eV": -1.2}, "N 2p": {"electrons_per_atom": 3.6, "centre_eV": -5.67, "lower_mark_eV": -10.2, "upper_mark_eV": -1.1}, "H 1s": {"electrons_per_atom": 0.6, "centre_eV": -6.27, "lower_mark_eV": -9.8, "upper_mark_eV": -3.9}, "S 3p": {"electrons_per_atom": 3.8, "centre_eV": -3.66, "lower_mark_eV": -6.9, "upper_mark_eV": -0.3}}, "shares_within_0.3_eV_of_the_valence_band_top_percent": {"C 2p": 36, "S 3p": 26, "Ag 4d": 18, "N 2p": 10, "O 2p": 5, "H 1s": 2, "the rest": 3}, "shares_within_0.3_eV_of_the_conduction_band_bottom_percent": {"C 2p": 69, "N 2p": 21, "O 2p": 2, "H 1s": 1, "the rest": 7}, "shares_of_the_highest_filled_state_percent": {"C 2p": 40, "S 3p": 28, "Ag 4d": 14, "N 2p": 11, "O 2p": 3, "H 1s": 2, "the rest": 2}, "shares_of_the_lowest_empty_state_percent": {"C 2p": 71, "N 2p": 18, "O 2p": 3, "H 1s": 1, "the rest": 7}}, "structure": {"cell": {"a": 7.528, "b": 9.807, "c": 11.405, "alpha": 73.64, "beta": 75.05, "gamma": 74.55}, "sites": [["Ag", "2i", 0.1255, 0.4897, 0.0824], ["C", "2i", 0.0266, 0.2486, 0.827], ["C", "2i", 0.1262, 0.0987, 0.8085], ["C", "2i", 0.1592, 0.7571, 0.5368], ["C", "2i", 0.1682, 0.8305, 0.6218], ["C", "2i", 0.223, 0.6061, 0.5572], ["C", "2i", 0.2393, 0.7559, 0.7284], ["C", "2i", 0.2434, 0.1555, 0.1568], ["C", "2i", 0.2682, 0.3987, 0.4601], ["C", "2i", 0.273, 0.2548, 0.3109], ["C", "2i", 0.2928, 0.5289, 0.6649], ["C", "2i", 0.2999, 0.6053, 0.749], ["C", "2i", 0.3236, 0.0171, 0.2148], ["C", "2i", 0.3562, 0.1179, 0.375], ["C", "2i", 0.3823, -0.001, 0.3255], ["C", "2i", 0.4837, 0.3352, 0.8732], ["O", "2i", 0.0564, 0.2894, 0.915], ["O", "2i", 0.0823, 0.6744, 0.2448], ["O", "2i", 0.3361, 0.3001, 0.5394], ["N", "2i", 0.2108, 0.542, 0.4661], ["N", "2i", 0.2203, 0.2726, 0.2023], ["N", "2i", 0.2381, 0.3809, 0.3509], ["H", "2i", 0.0218, 0.0347, 0.8195], ["H", "2i", 0.1042, 0.8154, 0.4532], ["H", "2i", 0.1199, 0.9475, 0.6045], ["H", "2i", 0.1519, 0.6115, 0.3941], ["H", "2i", 0.2069, 0.1086, 0.7132], ["H", "2i", 0.2192, 0.0433, 0.8743], ["H", "2i", 0.1755, 0.4727, 0.2943], ["H", "2i", 0.1933, 0.1766, 0.0709], ["H", "2i", 0.2474, 0.8129, 0.795], ["H", "2i", 0.3388, 0.9261, 0.1743], ["H", "2i", 0.3396, 0.4127, 0.68], ["H", "2i", 0.3726, 0.2828, 0.874], ["H", "2i", 0.3979, 0.1092, 0.4609], ["H", "2i", 0.4475, 0.8924, 0.3736], ["H", "2i", 0.4062, 0.6671, 0.21], ["H", "2i", 0.4534, 0.7178, 0.0449], ["S", "2i", 0.3872, 0.5197, 0.8872]], "relaxed_in": "r²SCAN+rVV10", "starting_structure": "a measured one from the Crystallography Open Database"}, "ground_state": {"method": "r²SCAN+rVV10", "program": "our DFT code", "energy_above_hull_meV_per_atom": 181, "magnetic_order": "none"}, "notes_on_the_results": {"notes": ["What a shell has below the lowest energy that is counted, as in the 2s bands of N, O and F, is left out, so its count can be short. That limit may run through a band here, so the marks and centres of N 2p may depend on it."]}, "run_times": {"this_property": ["Our DFT code, r²SCAN+rVV10 single point with density of states (78 atoms, 36 k-points, 288-point k-mesh for the density of states): 4.4 min on 16 vCPUs (AMD EPYC)."]}}